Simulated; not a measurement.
{"formula": "RbVH2Cl8", "space_group": "P-1", "property": "refractive index and optical absorption", "method": {"name": "r²SCAN+rVV10 by independent particles, moved to HSE06's gap, without excitons, local fields, phonons or spin–orbit coupling", "program": "dft", "known_error": "In our tests on 54 crystals with direct gaps over 1.2 eV, it missed the refractive index measured below the gap by 3% on average, while Abbe numbers were about a quarter too high, and absorption near the edge was often only half the measured."}, "notes": ["The onsets share the error of HSE06's gap. We have no test on such crystals, and in our tests on other compounds of early transition metals HSE06 was usually wider than the measured gap, mostly an edge of absorption, by 0.4 to 1.0 eV.", "Coordinates of k are in the reciprocal axes of the conventional cell."], "caution": "The crystal's structure or ground state is in some doubt; see the notes after the results.", "values": {"refractive_index_at_long_wavelengths": 2.16, "electronic_permittivity": 4.66, "refractive_index_at_589_nm": 3.16, "refractive_index_at_589_nm_by_polarisation": {"perpendicular to the ab plane": 2.67, "at 16° from b": 3.28, "at 8° from a": 3.47}, "birefringence_at_long_wavelengths": 0.132, "birefringence_at_589_nm": 0.802, "abbe_number": null, "onset_of_direct_absorption_at_1_per_μm_eV": 2.07, "onset_above_band_gap_eV": 0.12, "onset_of_direct_absorption_at_10_per_μm_eV": 2.13, "direct_absorption_at_589_nm_per_μm": 4.7, "efficiency_of_an_ideal_solar_cell_0.5_μm_thick_by_direct_absorption_percent": 20.2}, "structure": {"cell": {"a": 6.003, "b": 6.172, "c": 8.487, "alpha": 61.64, "beta": 91.44, "gamma": 81.73}, "sites": [["Rb", "1a", 0, 0, 0], ["V", "1b", 0, 0, 0.5], ["H", "2i", 0.6151, 0.5394, 0.2823], ["Cl", "2i", 0.3043, 0.0039, 0.6559], ["Cl", "2i", 0.1037, 0.2991, 0.2442], ["Cl", "2i", 0.2064, 0.6976, 0.4512], ["Cl", "2i", 0.4478, 0.3251, 0.8905]], "relaxed_in": "r²SCAN+rVV10", "starting_structure": "a calculated one from the Alexandria database"}, "ground_state": {"method": "r²SCAN+rVV10", "program": "dft", "energy_above_hull_meV_per_atom": 18, "magnetic_order": "none"}, "notes_on_the_results": {"notes": ["Every transition is moved up by 0.90 eV, which makes the least direct gap 2.02 eV, as in HSE06. The band gap in HSE06 is 1.95 eV, and without phonons nothing is absorbed between the two.", "The transition across r²SCAN+rVV10's least direct gap, at the zone-boundary point k = (0.5, 0.5, 0), is forbidden or nearly so: its Kane energy 2|p|²/m is under 0.01 eV. No transition at that point up to 3.0 eV higher has a mean Kane energy of 1 eV.", "The polarisations' onsets lie close together: their spread, from where one reaches 1 per μm to where all do, is 0.08 eV.", "Up to 9 eV, the mean ε₂, smoothed by 0.1 eV, has peaks of 6.3 at 2.9 eV, 3.2 at 4.9 eV, 4.0 at 6.8 eV and 1.5 at 8.7 eV.", "Light of 589 nm lies above the direct gap, so the index there is the real part of a complex one, which we haven't tested and which can change fast with the wavelength. The mean index doesn't rise from 656 nm to 486, where it is 2.58 and 2.45, so it has no Abbe number.", "Sunlight (AM1.5G) offers 15.6 mA/cm² above the band gap of 1.95 eV, of which a film 500 nm thick on a mirror, with no reflection at its front, absorbs 13.3 by direct transitions. With only the radiative loss of a perfect absorber with that gap, a film's efficiency would be 20.2%.", "The remaining notes are on the crystal's structure and ground state.", "The crystal's relaxation moved far from the starting structure.", "The crystal's strongest bonds, judged by their lengths, formed layers before its relaxation, and now form a three-dimensional network.", "At its size, the gap in r²SCAN+rVV10 is typically 20 to 40% too narrow, by our tests, and can be under half the real one."]}, "run_times": {"this_property": ["HSE06 single point with band energies (12 atoms, 60 k-points, bands at 8 k-points): 33 s on 16 vCPUs (Intel Xeon).", "r²SCAN+rVV10 single point with independent-particle optics (12 atoms, 72 k-points, 36-point k-mesh for the optics, 97 bands, k·p interpolation between the k-points): 19 s on 16 vCPUs (Intel Xeon).", "r²SCAN+rVV10 single point with independent-particle optics (12 atoms, 72 k-points, 1 k-point for the optics, 23 empty bands): 12 s on 16 vCPUs (Intel Xeon).", "Together these used 17 vCPU-minutes."]}}